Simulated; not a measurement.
{"formula": "MoPd12Zn3", "space_group": "P4/mmm", "property": "plasma frequency and Fermi velocity", "method": {"name": "r²SCAN", "program": "The DFT code and BoltzTraP2 26.3.1", "known_error": "In our tests on 28 metals, its plasma frequencies missed the measured ones by 13% in the median and were mostly too high, most of all in the magnets Fe and FeSn, at 1.7 and 2.6 times the measured."}, "notes": ["BoltzTraP2 interpolated the bands from 1467 irreducible k-points. The sums over the Fermi surface are at 300 K, without spin–orbit coupling. The plasma frequency is Drude's, unscreened. All electrons are taken to have one mean free path λ, which isn't calculated. Correlations that make electrons heavier are left out."], "values": {"plasma_frequency_eV": 3.36, "rms_fermi_velocity_1e5_m_per_s": 2.98, "resistivity_times_mean_free_path_1e-16_ohm_m2": 16.0, "lowest_plasma_frequency_eV": 1.94, "highest_plasma_frequency_eV": 3.88, "resistivity_times_mean_free_path_along_best_axis_1e-16_ohm_m2": 12.7, "resistivity_times_mean_free_path_along_worst_axis_1e-16_ohm_m2": 33.9}, "structure": {"cell": {"a": 3.865, "c": 15.653}, "sites": [["Mo", "1a", 0, 0, 0], ["Pd", "1c", 0.5, 0.5, 0], ["Pd", "1d", 0.5, 0.5, 0.5], ["Pd", "2h", 0.5, 0.5, 0.2485], ["Pd", "4i", 0, 0.5, 0.1224], ["Pd", "4i", 0, 0.5, 0.3753], ["Zn", "1b", 0, 0, 0.5], ["Zn", "2g", 0, 0, 0.2544]], "relaxed_in": "r²SCAN", "starting_structure": "a calculated one from the Alexandria database"}, "ground_state": {"method": "r²SCAN", "program": "dft", "energy_above_hull_meV_per_atom": 43, "magnetic_order": "none"}, "notes_on_the_results": {"notes": ["The plasma frequency is 3.88 eV in the ab plane and 1.94 along c, with a root mean square of 3.36. On their own k-mesh, these sums have 0.71 states per eV and atom at the Fermi level.", "The resistivity times λ is 12.7 × 10⁻¹⁶ Ω m² in the ab plane and 33.9 along c, with a harmonic mean of 16.0."]}, "run_times": {"this_property": ["r²SCAN single point with band energies, 11 runs (16 atoms, 196 k-points): from 9 s (bands at 44 k-points) to 57 s (bands at 489 k-points) on 16 vCPUs, summing to 5.2 min.", "BoltzTraP2, band interpolation and Boltzmann transport, 5 runs (16 atoms, 13 bands): from 3 s (44 irreducible k-points) to 18 s (1,467 irreducible k-points) on 4 vCPUs (AMD EPYC), summing to 35 s.", "Together these used 86 vCPU-minutes."]}}